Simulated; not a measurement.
{"formula": "MnO(OH)", "space_group": "P2_1/c", "property": "band gap and magnetic moments under pressure", "method": {"name": "r²SCAN+U (U = 1.7 eV on Mn), from cells of slightly less and more volume with the shape and atoms relaxed, at 0 K", "program": "dft", "known_error": "In our tests of r²SCAN on nine mostly stiff crystals without moments, the gap's dE/d ln V was on average 1.0 eV from the measured one and its dE/dP 7 meV per GPa, though a soft crystal's error per GPa can be many times that, and those tests say nothing of a magnet's slopes."}, "notes": ["The remaining notes are on the crystal's structure and ground state.", "In our tests on oxides, the gap in r²SCAN with a U missed measured ones by 0.5 eV on average, and was about as often too wide as too narrow.", "r²SCAN+U can choose the wrong magnetic order, or give one to a crystal that really has none."], "caution": "The crystal's structure or ground state is in some doubt; see the notes after the results.", "values": {"gap_slope_with_pressure_meV_per_GPa": -27.4, "gap_slope_with_log_volume_eV": 2.84, "least_direct_gap_slope_with_log_volume_eV": 3.0, "log_moment_slope_with_log_volume": 0.17, "hydrostatic_bulk_modulus_GPa": 104}, "measured": ["The measured bulk modulus is 86 GPa, at room temperature, by high-pressure x-ray diffraction, on a natural sample (Zhao et al., High Temperatures-High Pressures, 2017).", "A bulk modulus that is fitted to volumes under pressure depends on how fast the fit lets it rise with pressure, and can be off by several per cent. At room temperature it also tends to lie below its value at 0 K.", "Measured: bulk modulus 98 GPa (powder, synchrotron X-ray diffraction in a diamond anvil cell).", "Measured: bulk modulus 82.2 GPa (powder, energy-dispersive XRD in a multi-anvil press)."], "structure": {"cell": {"a": 5.308, "b": 5.3, "c": 5.315, "beta": 114.16}, "sites": [["Mn", "4e", 0.2362, 0.012, 0.2463], ["O", "4e", 0.1252, 0.1253, 0.8798], ["O", "4e", 0.3746, 0.6228, 0.1285], ["H", "4e", 0.2816, 0.5253, 0.2307]], "relaxed_in": "r²SCAN+U (U = 1.7 eV on Mn)", "starting_structure": "a measured one from the Crystallography Open Database"}, "ground_state": {"method": "r²SCAN+U", "program": "dft", "energy_above_hull_meV_per_atom": 0, "band_gap_eV": 1.77, "magnetic_order": "antiferromagnetic"}, "notes_on_the_results": {"notes": ["With 2% less and more volume (steps of 0.02 in ln V), and the shape and atoms relaxed, in the same magnetic order, the pressure changes by +2.24 and −1.92 GPa, which is a bulk modulus of 104 GPa. Each 1% of volume changes a by 0.31%, b by 0.47% and c by 0.31%, and the angles too.", "The r²SCAN+U gap changes by −57 meV when squeezed and by +56 meV when stretched, so dE/d ln V is 2.84 eV and dE/dP is −27.4 meV per GPa.", "The least direct gap changes by −61 meV when squeezed and by +59 meV when stretched, so its dE/d ln V is 3.00 eV and its dE/dP is −28.9 meV per GPa.", "The integral of the spin density's size, which is 1.02 μB per atom, changes by −0.35% when squeezed and by +0.33% when stretched, so d ln m/d ln V is 0.17.", "The remaining notes are on the crystal's structure and ground state.", "In its magnetic order, a distortion shifts atoms by up to 0.02 Å, which is averaged out in the structure that is given."]}, "run_times": {"this_property": ["r²SCAN+U relaxation in a fixed cell, 7 runs (32 atoms, 150 k-points, spin-polarised): from 58 s (3 steps) to 1.8 min (5 steps) on 16 vCPUs (AMD EPYC), summing to 10 min.", "r²SCAN+U single point with band energies, 3 runs (32 atoms, 150 k-points, spin-polarised): from 34 s (bands at 46 k-points) to 66 s (bands at 63 k-points) on 16 vCPUs (AMD EPYC), summing to 2.5 min.", "Together these used 3.4 vCPU-hours."]}}